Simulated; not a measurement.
{"material": "amorphous Si₀.₇Mg₀.₃O₁.₇ on GaN", "family": "amorphous insulators on GaN and silicon carbide", "design": {"channel": "GaN", "host": "Si", "guest": "Mg", "share": 0.3, "nitrogen": 0}, "what": "one periodic stack of amorphous Si₀.₇Mg₀.₃O₁.₇ and GaN(0001), with two interfaces", "formula": "Ga120Mg14H18N120O89Si33", "method": "Quenched from the melt with the learned potential PET-MAD, and partly relaxed in r²SCAN with the channel's inner planes held. The barriers use this stack's line-up, HSE06 edges for the channel, and dielectric-dependent PBE0 edges for the vibrating glass. The channel is two mirrored halves, whose backs are capped with hydrogen and face each other across a gap.", "check_against_measurements": {"summary": "Barriers for holes were compared with 18 photoemission values from three groups, mostly of simple oxides on GaN. A change of insulator within one group's values was 0.63 eV off, against 1.03 eV for predicting no change, but among the metal oxides alone it was hardly better than predicting no change. Barriers for electrons failed the same check (1.6 eV off, no better than no change), and oxynitrides, the interface's own dipole and the other properties are unchecked.", "properties": {"barrier for holes": {"bar": "missed, with an error in a change of 0.63 eV, where 0.5 was allowed and predicting no change gives 1.03", "least_change_taken_as_resolved": "0.65 eV"}}, "failed": {"barrier for electrons": "an error in a change of 1.63 eV, against a bar of 0.50 and 1.60 for predicting no change"}}, "known_limit": "Against 12 measured cases on GaN and SiC, ten of this method's conduction edges were within about 0.8 eV, as often high as low. MgO's was about 3 eV too low, and that of an oxide of Al and Ti 1.5 eV too high. So a change in the barrier for electrons between insulators was no better than predicting none.", "caveats": ["By our own rule, a cell is partly crystallised if its cations' strongest Bragg peak is over half a perfect crystal's. Glassy ones have 0.15 to 0.4 of it, and some lie between.", "The hybrid's gaps of these glasses can miss those of real films by about 2 eV either way. Silica's is 9.9 eV against a measured 8.9 (Afanas'ev and Stesmans, 2000), and MgO's barriers on GaN are 2.3 eV for holes and 0.1 for electrons, against a measured 1.2 and 2.8 (Supardan and colleagues, 2019)."], "against_photoemission": "This very pair wasn't compared. In the check's SiO₂ on GaN, the barrier for holes is within 0.1 eV of the median of 2 series of measurements (whose values span 1.2 eV). This design may miss by another amount.", "quench_ps": 13.8, "partly_crystallised": false, "strongest_bragg_peak_of_the_cations": 0.264, "barriers_ev": {"electrons": 4.726, "holes": 0.563}, "r2scan_gap_at_one_k_point_ev": 0.874, "largest_force_left_ev_angstrom": 0.045, "structure_from_learned_potential": {"lattice_angstrom": [[9.567, 5.524, 0.0], [-9.567, 5.524, 0.0], [0.0, 0.0, 47.625]], "sites_fractional": [["Ga", 0.0004, 0.4982, 0.5866], ["Ga", 0.1678, 0.8339, 0.5873], ["Ga", 0.9973, 0.0018, 0.5829], ["Ga", 0.1632, 0.3362, 0.5833], ["Ga", 0.3335, 0.671, 0.5913], ["Ga", 0.3356, 0.1681, 0.5898], ["Ga", 0.5083, 0.5026, 0.5894], ["Ga", 0.6654, 0.8321, 0.5932], ["Ga", 0.5012, 0.001, 0.5865], ["Ga", 0.6641, 0.3305, 0.5868], ["Ga", 0.8354, 0.6644, 0.5916], ["Ga", 0.832, 0.1655, 0.5915], ["N", 0.1681, 0.6683, 0.5748], ["N", 0.3306, 0.0018, 0.5747], ["N", 0.1662, 0.169, 0.5756], ["N", 0.3353, 0.5027, 0.5781], ["N", 0.5023, 0.8308, 0.5759], ["N", 0.4961, 0.3329, 0.5747], ["N", 0.6746, 0.6726, 0.5764], ["N", 0.8288, 0.9961, 0.5761], ["N", 0.6687, 0.1657, 0.5748], ["N", 0.8334, 0.5001, 0.5756], ["N", 0.0008, 0.8351, 0.5763], ["N", 0.9961, 0.3288, 0.5737], ["Ga", 0.1678, 0.667, 0.5342], ["Ga", 0.3332, 0.0005, 0.5341], ["Ga", 0.168, 0.167, 0.5334], ["Ga", 0.3357, 0.5026, 0.5348], ["Ga", 0.5011, 0.8326, 0.5351], ["Ga", 0.4993, 0.3334, 0.5343], ["Ga", 0.6689, 0.6691, 0.5355], ["Ga", 0.8299, 0.9991, 0.5347], ["Ga", 0.6674, 0.1665, 0.5343], ["Ga", 0.833, 0.5004, 0.5345], ["Ga", 0.9996, 0.8317, 0.5341], ["Ga", 0.9976, 0.3319, 0.5333], ["N", 0.0, 0.5, 0.5212], ["N", 0.1667, 0.8333, 0.5212], ["N", 0.0, 0.0, 0.5212], ["N", 0.1667, 0.3333, 0.5212], ["N", 0.3333, 0.6667, 0.5212], ["N", 0.3333, 0.1667, 0.5212], ["N", 0.5, 0.5, 0.5212], ["N", 0.6667, 0.8333, 0.5212], ["N", 0.5, 0.0, 0.5212], ["N", 0.6667, 0.3333, 0.5212], ["N", 0.8333, 0.6667, 0.5212], ["N", 0.8333, 0.1667, 0.5212], ["Ga", 0.0, 0.5, 0.4801], ["Ga", 0.1667, 0.8333, 0.4801], ["Ga", 0.0, 0.0, 0.4801], ["Ga", 0.1667, 0.3333, 0.4801], ["Ga", 0.3333, 0.6667, 0.4801], ["Ga", 0.3333, 0.1667, 0.4801], ["Ga", 0.5, 0.5, 0.4801], ["Ga", 0.6667, 0.8333, 0.4801], ["Ga", 0.5, 0.0, 0.4801], ["Ga", 0.6667, 0.3333, 0.4801], ["Ga", 0.8333, 0.6667, 0.4801], ["Ga", 0.8333, 0.1667, 0.4801], ["N", 0.1667, 0.6667, 0.4666], ["N", 0.3333, 1.0, 0.4666], ["N", 0.1667, 0.1667, 0.4666], ["N", 0.3333, 0.5, 0.4666], ["N", 0.5, 0.8333, 0.4666], ["N", 0.5, 0.3333, 0.4666], ["N", 0.6667, 0.6667, 0.4666], ["N", 0.8333, 1.0, 0.4666], ["N", 0.6667, 0.1667, 0.4666], ["N", 0.8333, 0.5, 0.4666], ["N", 0.0, 0.8333, 0.4666], ["N", 1.0, 0.3333, 0.4666], ["Ga", 0.1667, 0.6667, 0.4255], ["Ga", 0.3333, 1.0, 0.4255], ["Ga", 0.1667, 0.1667, 0.4255], ["Ga", 0.3333, 0.5, 0.4255], ["Ga", 0.5, 0.8333, 0.4255], ["Ga", 0.5, 0.3333, 0.4255], ["Ga", 0.6667, 0.6667, 0.4255], ["Ga", 0.8333, 1.0, 0.4255], ["Ga", 0.6667, 0.1667, 0.4255], ["Ga", 0.8333, 0.5, 0.4255], ["Ga", 0.0, 0.8333, 0.4255], ["Ga", 1.0, 0.3333, 0.4255], ["N", 0.0, 0.5, 0.4121], ["N", 0.1667, 0.8333, 0.4121], ["N", 0.0, 0.0, 0.4121], ["N", 0.1667, 0.3333, 0.4121], ["N", 0.3333, 0.6667, 0.4121], ["N", 0.3333, 0.1667, 0.4121], ["N", 0.5, 0.5, 0.4121], ["N", 0.6667, 0.8333, 0.4121], ["N", 0.5, 0.0, 0.4121], ["N", 0.6667, 0.3333, 0.4121], ["N", 0.8333, 0.6667, 0.4121], ["N", 0.8333, 0.1667, 0.4121], ["Ga", 0.0, 0.5, 0.371], ["Ga", 0.1667, 0.8333, 0.371], ["Ga", 0.0, 0.0, 0.371], ["Ga", 0.1667, 0.3333, 0.371], ["Ga", 0.3333, 0.6667, 0.371], ["Ga", 0.3333, 0.1667, 0.371], ["Ga", 0.5, 0.5, 0.371], ["Ga", 0.6667, 0.8333, 0.371], ["Ga", 0.5, 0.0, 0.371], ["Ga", 0.6667, 0.3333, 0.371], ["Ga", 0.8333, 0.6667, 0.371], ["Ga", 0.8333, 0.1667, 0.371], ["N", 0.1667, 0.6667, 0.3576], ["N", 0.3333, 1.0, 0.3576], ["N", 0.1667, 0.1667, 0.3576], ["N", 0.3333, 0.5, 0.3576], ["N", 0.5, 0.8333, 0.3576], ["N", 0.5, 0.3333, 0.3576], ["N", 0.6667, 0.6667, 0.3576], ["N", 0.8333, 1.0, 0.3576], ["N", 0.6667, 0.1667, 0.3576], ["N", 0.8333, 0.5, 0.3576], ["N", 0.0, 0.8333, 0.3576], ["N", 1.0, 0.3333, 0.3576], ["H", 0.3333, 1.0, 0.3361], ["H", 0.1667, 0.1667, 0.3361], ["H", 0.3333, 0.5, 0.3361], ["H", 0.5, 0.8333, 0.3361], ["H", 0.6667, 0.6667, 0.3361], ["H", 0.6667, 0.1667, 0.3361], ["H", 0.8333, 0.5, 0.3361], ["H", 0.0, 0.8333, 0.3361], ["H", 1.0, 0.3333, 0.3361], ["Ga", 0.9999, 0.5031, 0.0012], ["Ga", 0.1677, 0.8322, 0.0007], ["Ga", 0.0038, 0.0029, 0.9995], ["Ga", 0.1638, 0.3327, 0.001], ["Ga", 0.3268, 0.6635, 0.9997], ["Ga", 0.3367, 0.1651, 0.9998], ["Ga", 0.4965, 0.5008, 0.0007], ["Ga", 0.667, 0.8325, 0.0019], ["Ga", 0.5003, 0.0003, 0.9997], ["Ga", 0.6637, 0.3305, 0.0022], ["Ga", 0.8274, 0.6662, 0.0009], ["Ga", 0.8323, 0.1642, 0.0007], ["N", 0.1648, 0.6661, 0.0152], ["N", 0.3344, 0.9991, 0.0138], ["N", 0.1713, 0.168, 0.0135], ["N", 0.3299, 0.499, 0.0135], ["N", 0.4971, 0.8316, 0.0123], ["N", 0.4981, 0.3349, 0.0136], ["N", 0.6627, 0.6651, 0.015], ["N", 0.8352, 0.9987, 0.0139], ["N", 0.6673, 0.1649, 0.0142], ["N", 0.8304, 0.5, 0.0134], ["N", 0.9981, 0.8329, 0.0122], ["N", 0.9968, 0.3339, 0.0135], ["Ga", 0.1668, 0.6667, 0.0552], ["Ga", 0.3337, 0.9999, 0.0546], ["Ga", 0.1677, 0.1668, 0.0545], ["Ga", 0.3329, 0.5001, 0.0546], ["Ga", 0.4991, 0.8331, 0.0542], ["Ga", 0.4992, 0.3335, 0.0547], ["Ga", 0.6661, 0.6663, 0.0553], ["Ga", 0.8341, 0.9999, 0.0548], ["Ga", 0.6669, 0.166, 0.055], ["Ga", 0.8333, 0.5002, 0.0547], ["Ga", 0.0, 0.8337, 0.0542], ["Ga", 0.9996, 0.3335, 0.0547], ["N", 0.0, 0.5, 0.068], ["N", 0.1667, 0.8333, 0.068], ["N", 0.0, 0.0, 0.068], ["N", 0.1667, 0.3333, 0.068], ["N", 0.3333, 0.6667, 0.068], ["N", 0.3333, 0.1667, 0.068], ["N", 0.5, 0.5, 0.068], ["N", 0.6667, 0.8333, 0.068], ["N", 0.5, 0.0, 0.068], ["N", 0.6667, 0.3333, 0.068], ["N", 0.8333, 0.6667, 0.068], ["N", 0.8333, 0.1667, 0.068], ["Ga", 0.0, 0.5, 0.1091], ["Ga", 0.1667, 0.8333, 0.1091], ["Ga", 0.0, 0.0, 0.1091], ["Ga", 0.1667, 0.3333, 0.1091], ["Ga", 0.3333, 0.6667, 0.1091], ["Ga", 0.3333, 0.1667, 0.1091], ["Ga", 0.5, 0.5, 0.1091], ["Ga", 0.6667, 0.8333, 0.1091], ["Ga", 0.5, 0.0, 0.1091], ["Ga", 0.6667, 0.3333, 0.1091], ["Ga", 0.8333, 0.6667, 0.1091], ["Ga", 0.8333, 0.1667, 0.1091], ["N", 0.1667, 0.6667, 0.1225], ["N", 0.3333, 1.0, 0.1225], ["N", 0.1667, 0.1667, 0.1225], ["N", 0.3333, 0.5, 0.1225], ["N", 0.5, 0.8333, 0.1225], ["N", 0.5, 0.3333, 0.1225], ["N", 0.6667, 0.6667, 0.1225], ["N", 0.8333, 1.0, 0.1225], ["N", 0.6667, 0.1667, 0.1225], ["N", 0.8333, 0.5, 0.1225], ["N", 0.0, 0.8333, 0.1225], ["N", 1.0, 0.3333, 0.1225], ["Ga", 0.1667, 0.6667, 0.1636], ["Ga", 0.3333, 1.0, 0.1636], ["Ga", 0.1667, 0.1667, 0.1636], ["Ga", 0.3333, 0.5, 0.1636], ["Ga", 0.5, 0.8333, 0.1636], ["Ga", 0.5, 0.3333, 0.1636], ["Ga", 0.6667, 0.6667, 0.1636], ["Ga", 0.8333, 1.0, 0.1636], ["Ga", 0.6667, 0.1667, 0.1636], ["Ga", 0.8333, 0.5, 0.1636], ["Ga", 0.0, 0.8333, 0.1636], ["Ga", 1.0, 0.3333, 0.1636], ["N", 0.0, 0.5, 0.177], ["N", 0.1667, 0.8333, 0.177], ["N", 0.0, 0.0, 0.177], ["N", 0.1667, 0.3333, 0.177], ["N", 0.3333, 0.6667, 0.177], ["N", 0.3333, 0.1667, 0.177], ["N", 0.5, 0.5, 0.177], ["N", 0.6667, 0.8333, 0.177], ["N", 0.5, 0.0, 0.177], ["N", 0.6667, 0.3333, 0.177], ["N", 0.8333, 0.6667, 0.177], ["N", 0.8333, 0.1667, 0.177], ["Ga", 0.0, 0.5, 0.2181], ["Ga", 0.1667, 0.8333, 0.2181], ["Ga", 0.0, 0.0, 0.2181], ["Ga", 0.1667, 0.3333, 0.2181], ["Ga", 0.3333, 0.6667, 0.2181], ["Ga", 0.3333, 0.1667, 0.2181], ["Ga", 0.5, 0.5, 0.2181], ["Ga", 0.6667, 0.8333, 0.2181], ["Ga", 0.5, 0.0, 0.2181], ["Ga", 0.6667, 0.3333, 0.2181], ["Ga", 0.8333, 0.6667, 0.2181], ["Ga", 0.8333, 0.1667, 0.2181], ["N", 0.1667, 0.6667, 0.2316], ["N", 0.3333, 1.0, 0.2316], ["N", 0.1667, 0.1667, 0.2316], ["N", 0.3333, 0.5, 0.2316], ["N", 0.5, 0.8333, 0.2316], ["N", 0.5, 0.3333, 0.2316], ["N", 0.6667, 0.6667, 0.2316], ["N", 0.8333, 1.0, 0.2316], ["N", 0.6667, 0.1667, 0.2316], ["N", 0.8333, 0.5, 0.2316], ["N", 0.0, 0.8333, 0.2316], ["N", 1.0, 0.3333, 0.2316], ["H", 0.3333, 1.0, 0.253], ["H", 0.1667, 0.1667, 0.253], ["H", 0.3333, 0.5, 0.253], ["H", 0.5, 0.8333, 0.253], ["H", 0.6667, 0.6667, 0.253], ["H", 0.6667, 0.1667, 0.253], ["H", 0.8333, 0.5, 0.253], ["H", 0.0, 0.8333, 0.253], ["H", 1.0, 0.3333, 0.253], ["O", 0.3184, 0.1469, 0.8705], ["O", 0.8971, 0.137, 0.6892], ["O", 0.6522, 0.3157, 0.9633], ["O", 0.849, 0.1394, 0.9622], ["Si", 0.5264, 0.475, 0.7439], ["Mg", 0.6651, 0.9784, 0.9399], ["Mg", 0.6032, 0.3098, 0.8849], ["Si", 0.5408, 0.5021, 0.6575], ["O", 0.1326, 0.9586, 0.9041], ["O", 0.1219, 0.2632, 0.7143], ["O", 0.2207, 0.3805, 0.7612], ["Si", 0.0978, 0.7104, 0.8506], ["Si", 0.3404, 0.8481, 0.6383], ["O", 0.3992, 0.3835, 0.7219], ["O", 0.0567, 0.0163, 0.8537], ["O", 0.9009, 0.6711, 0.6277], ["Si", 0.5146, 0.7396, 0.7587], ["Si", 0.6502, 0.7732, 0.892], ["O", 0.4909, 0.4068, 0.8745], ["O", 0.0001, 0.543, 0.9626], ["O", 0.1815, 0.8166, 0.9629], ["O", 0.9446, 0.5842, 0.7469], ["O", 0.1729, 0.5492, 0.7293], ["O", 0.8265, 0.9286, 0.8247], ["O", 0.5473, 0.6686, 0.8676], ["Si", 0.5614, 0.5457, 0.8514], ["O", 0.6647, 0.8414, 0.6318], ["O", 0.7707, 0.3718, 0.8589], ["O", 0.4667, 0.3968, 0.7729], ["O", 0.4893, 0.8106, 0.7306], ["Mg", 0.3084, 0.4445, 0.936], ["O", 0.3593, 0.6517, 0.7724], ["O", 0.8279, 0.6918, 0.7741], ["O", 0.983, 0.2499, 0.8109], ["O", 0.6116, 0.8791, 0.9062], ["O", 0.3391, 0.1326, 0.6803], ["O", 0.035, 0.8332, 0.673], ["O", 0.8181, 0.861, 0.6764], ["O", 0.2952, 0.1507, 0.6267], ["Si", 0.6478, 0.6659, 0.9501], ["O", 0.1745, 0.8148, 0.6286], ["O", 0.6453, 0.1149, 0.8128], ["Mg", 0.7576, 0.1228, 0.6625], ["O", 0.5571, 0.6322, 0.7443], ["O", 0.8489, 0.7097, 0.7151], ["O", 0.5888, 0.1678, 0.6683], ["O", 0.2036, 0.3053, 0.8642], ["Si", 0.4329, 0.0594, 0.6821], ["O", 0.9993, 0.1698, 0.917], ["O", 0.0058, 0.4348, 0.8887], ["O", 0.7721, 0.6368, 0.9626], ["O", 0.2758, 0.6329, 0.9623], ["O", 0.6287, 0.3126, 0.6234], ["Si", 0.9987, 0.451, 0.6531], ["O", 0.81, 0.8525, 0.88], ["O", 0.7804, 0.4477, 0.9088], ["O", 0.025, 0.6621, 0.8202], ["Si", 0.1576, 0.6697, 0.9505], ["O", 0.4608, 0.9844, 0.6234], ["O", 0.7131, 0.0684, 0.7301], ["O", 0.8309, 0.3565, 0.6582], ["O", 0.5756, 0.318, 0.8101], ["O", 0.4961, 0.5352, 0.9617], ["Si", 0.6588, 0.2442, 0.7967], ["O", 0.6414, 0.2247, 0.7624], ["Si", 0.0811, 0.994, 0.7498], ["O", 0.0789, 0.3897, 0.6711], ["Si", 0.4396, 0.3449, 0.8049], ["Mg", 0.9166, 0.103, 0.7321], ["Mg", 0.0277, 0.2656, 0.8828], ["O", 0.3812, 0.3761, 0.6605], ["Mg", 0.793, 0.0902, 0.8243], ["O", 0.3041, 0.2848, 0.9153], ["O", 0.0366, 0.0484, 0.9614], ["O", 0.0183, 0.9764, 0.7159], ["Si", 0.8895, 0.9681, 0.8561], ["Si", 0.322, 0.291, 0.8812], ["O", 0.8505, 0.1581, 0.6277], ["Si", 0.0573, 0.2406, 0.6827], ["Si", 0.879, 0.4725, 0.8823], ["O", 0.6697, 0.8156, 0.9628], ["O", 0.6408, 0.4424, 0.6699], ["O", 0.8138, 0.3344, 0.7148], ["Si", 0.2145, 0.5262, 0.7596], ["O", 0.1148, 0.8814, 0.761], ["O", 0.6712, 0.4811, 0.737], ["O", 0.7164, 0.592, 0.8437], ["Si", 0.9292, 0.8442, 0.6956], ["Mg", 0.8147, 0.5123, 0.8271], ["O", 0.4622, 0.4784, 0.8241], ["O", 0.1872, 0.8774, 0.8543], ["Si", 0.9584, 0.3462, 0.7893], ["Mg", 0.9954, 0.5075, 0.7164], ["Si", 0.2472, 0.2953, 0.7368], ["O", 0.5713, 0.5383, 0.6249], ["O", 0.2896, 0.2171, 0.8099], ["Mg", 0.8111, 0.4906, 0.9465], ["O", 0.8858, 0.112, 0.8613], ["Mg", 0.2082, 0.0916, 0.9326], ["Mg", 0.1319, 0.2084, 0.8272], ["O", 0.2637, 0.5156, 0.9041], ["O", 0.1506, 0.6689, 0.917], ["Si", 0.6724, 0.3291, 0.6553], ["O", 0.1999, 0.6522, 0.8624], ["O", 0.6487, 0.665, 0.9169], ["O", 0.4809, 0.0301, 0.712], ["O", 0.8302, 0.3758, 0.7994], ["Si", 0.1732, 0.9942, 0.8722], ["O", 0.1301, 0.1762, 0.6627], ["O", 0.9554, 0.0097, 0.7642], ["O", 0.0351, 0.6029, 0.6674], ["Si", 0.7575, 0.2325, 0.7406], ["Si", 0.6625, 0.8098, 0.6648], ["Si", 0.5716, 0.9509, 0.714], ["O", 0.5671, 0.645, 0.673], ["Mg", 0.034, 0.7074, 0.78], ["Si", 0.0285, 0.7278, 0.6493], ["O", 0.0514, 0.4823, 0.6217], ["Si", 0.0029, 0.1707, 0.9495], ["O", 0.1386, 0.3179, 0.9622], ["O", 0.6175, 0.918, 0.682], ["O", 0.3478, 0.8989, 0.6701], ["Si", 0.1711, 0.5748, 0.8927], ["Si", 0.8209, 0.6193, 0.7441], ["O", 0.0932, 0.4984, 0.7833], ["O", 0.6372, 0.8471, 0.7776], ["Mg", 0.8059, 0.8494, 0.7873], ["O", 0.963, 0.634, 0.872], ["O", 0.2215, 0.1469, 0.7472], ["O", 0.897, 0.2567, 0.7593], ["O", 0.3713, 0.1521, 0.9615], ["O", 0.3396, 0.708, 0.6293], ["O", 0.5292, 0.1787, 0.9156], ["Si", 0.2882, 0.2083, 0.6572], ["O", 0.5382, 0.0385, 0.9611], ["Si", 0.5211, 0.1717, 0.9482]]}, "structure_after_r2scan": {"lattice_angstrom": [[9.567, 5.524, 0.0], [-9.567, 5.524, 0.0], [0.0, 0.0, 47.625]], "sites_fractional": [["Ga", 0.0008, 0.4975, 0.5875], ["Ga", 0.1679, 0.8346, 0.5874], ["Ga", 0.9976, 0.0022, 0.5836], ["Ga", 0.1624, 0.3365, 0.5843], ["Ga", 0.3334, 0.6719, 0.5916], ["Ga", 0.3355, 0.1685, 0.5901], ["Ga", 0.5076, 0.5026, 0.5896], ["Ga", 0.6658, 0.8322, 0.5938], ["Ga", 0.5016, 0.0015, 0.5869], ["Ga", 0.6638, 0.3309, 0.5875], ["Ga", 0.8355, 0.6644, 0.5913], ["Ga", 0.8311, 0.1658, 0.592], ["N", 0.1675, 0.6681, 0.5751], ["N", 0.3308, 0.0024, 0.5747], ["N", 0.1662, 0.1697, 0.5757], ["N", 0.335, 0.5034, 0.578], ["N", 0.503, 0.8315, 0.5761], ["N", 0.4962, 0.3334, 0.5748], ["N", 0.6745, 0.6728, 0.5765], ["N", 0.8289, 0.9967, 0.5764], ["N", 0.668, 0.1664, 0.5749], ["N", 0.8339, 0.4995, 0.5758], ["N", 0.0011, 0.8358, 0.5761], ["N", 0.9955, 0.3286, 0.5738], ["Ga", 0.1676, 0.6668, 0.5346], ["Ga", 0.3334, 0.0007, 0.5344], ["Ga", 0.168, 0.1673, 0.5338], ["Ga", 0.3354, 0.5026, 0.5351], ["Ga", 0.5012, 0.8327, 0.5355], ["Ga", 0.4994, 0.3334, 0.5346], ["Ga", 0.6689, 0.6693, 0.5357], ["Ga", 0.8299, 0.9991, 0.5351], ["Ga", 0.6674, 0.1667, 0.5346], ["Ga", 0.8332, 0.5001, 0.5349], ["Ga", 0.9996, 0.832, 0.5344], ["Ga", 0.9977, 0.3319, 0.5337], ["N", 0.0, 0.5, 0.5212], ["N", 0.1667, 0.8333, 0.5212], ["N", 0.0, 0.0, 0.5212], ["N", 0.1667, 0.3333, 0.5212], ["N", 0.3333, 0.6667, 0.5212], ["N", 0.3333, 0.1667, 0.5212], ["N", 0.5, 0.5, 0.5212], ["N", 0.6667, 0.8333, 0.5212], ["N", 0.5, 0.0, 0.5212], ["N", 0.6667, 0.3333, 0.5212], ["N", 0.8333, 0.6667, 0.5212], ["N", 0.8333, 0.1667, 0.5212], ["Ga", 0.0, 0.5, 0.4801], ["Ga", 0.1667, 0.8333, 0.4801], ["Ga", 0.0, 0.0, 0.4801], ["Ga", 0.1667, 0.3333, 0.4801], ["Ga", 0.3333, 0.6667, 0.4801], ["Ga", 0.3333, 0.1667, 0.4801], ["Ga", 0.5, 0.5, 0.4801], ["Ga", 0.6667, 0.8333, 0.4801], ["Ga", 0.5, 0.0, 0.4801], ["Ga", 0.6667, 0.3333, 0.4801], ["Ga", 0.8333, 0.6667, 0.4801], ["Ga", 0.8333, 0.1667, 0.4801], ["N", 0.1667, 0.6667, 0.4666], ["N", 0.3333, 1.0, 0.4666], ["N", 0.1667, 0.1667, 0.4666], ["N", 0.3333, 0.5, 0.4666], ["N", 0.5, 0.8333, 0.4666], ["N", 0.5, 0.3333, 0.4666], ["N", 0.6667, 0.6667, 0.4666], ["N", 0.8333, 1.0, 0.4666], ["N", 0.6667, 0.1667, 0.4666], ["N", 0.8333, 0.5, 0.4666], ["N", 0.0, 0.8333, 0.4666], ["N", 1.0, 0.3333, 0.4666], ["Ga", 0.1667, 0.6667, 0.4255], ["Ga", 0.3333, 1.0, 0.4255], ["Ga", 0.1667, 0.1667, 0.4255], ["Ga", 0.3333, 0.5, 0.4255], ["Ga", 0.5, 0.8333, 0.4255], ["Ga", 0.5, 0.3333, 0.4255], ["Ga", 0.6667, 0.6667, 0.4255], ["Ga", 0.8333, 1.0, 0.4255], ["Ga", 0.6667, 0.1667, 0.4255], ["Ga", 0.8333, 0.5, 0.4255], ["Ga", 0.0, 0.8333, 0.4255], ["Ga", 1.0, 0.3333, 0.4255], ["N", 0.0, 0.5, 0.4121], ["N", 0.1667, 0.8333, 0.4121], ["N", 0.0, 0.0, 0.4121], ["N", 0.1667, 0.3333, 0.4121], ["N", 0.3333, 0.6667, 0.4121], ["N", 0.3333, 0.1667, 0.4121], ["N", 0.5, 0.5, 0.4121], ["N", 0.6667, 0.8333, 0.4121], ["N", 0.5, 0.0, 0.4121], ["N", 0.6667, 0.3333, 0.4121], ["N", 0.8333, 0.6667, 0.4121], ["N", 0.8333, 0.1667, 0.4121], ["Ga", 0.0, 0.5, 0.371], ["Ga", 0.1667, 0.8333, 0.371], ["Ga", 0.0, 0.0, 0.371], ["Ga", 0.1667, 0.3333, 0.371], ["Ga", 0.3333, 0.6667, 0.371], ["Ga", 0.3333, 0.1667, 0.371], ["Ga", 0.5, 0.5, 0.371], ["Ga", 0.6667, 0.8333, 0.371], ["Ga", 0.5, 0.0, 0.371], ["Ga", 0.6667, 0.3333, 0.371], ["Ga", 0.8333, 0.6667, 0.371], ["Ga", 0.8333, 0.1667, 0.371], ["N", 0.1667, 0.6667, 0.3576], ["N", 0.3333, 1.0, 0.3576], ["N", 0.1667, 0.1667, 0.3576], ["N", 0.3333, 0.5, 0.3576], ["N", 0.5, 0.8333, 0.3576], ["N", 0.5, 0.3333, 0.3576], ["N", 0.6667, 0.6667, 0.3576], ["N", 0.8333, 1.0, 0.3576], ["N", 0.6667, 0.1667, 0.3576], ["N", 0.8333, 0.5, 0.3576], ["N", 0.0, 0.8333, 0.3576], ["N", 1.0, 0.3333, 0.3576], ["H", 0.3333, 1.0, 0.3361], ["H", 0.1667, 0.1667, 0.3361], ["H", 0.3333, 0.5, 0.3361], ["H", 0.5, 0.8333, 0.3361], ["H", 0.6667, 0.6667, 0.3361], ["H", 0.6667, 0.1667, 0.3361], ["H", 0.8333, 0.5, 0.3361], ["H", 0.0, 0.8333, 0.3361], ["H", 1.0, 0.3333, 0.3361], ["Ga", 0.0017, 0.5036, 0.0007], ["Ga", 0.169, 0.8318, 0.0], ["Ga", 0.0047, 0.0029, 0.9991], ["Ga", 0.165, 0.3327, 0.0004], ["Ga", 0.328, 0.6634, 0.9996], ["Ga", 0.338, 0.165, 0.9995], ["Ga", 0.4977, 0.5008, 0.0006], ["Ga", 0.6682, 0.8323, 0.0014], ["Ga", 0.5016, 0.0003, 0.9993], ["Ga", 0.6651, 0.3307, 0.0018], ["Ga", 0.8284, 0.6659, 0.0007], ["Ga", 0.8334, 0.1642, 0.0004], ["N", 0.1658, 0.6662, 0.0152], ["N", 0.3354, 0.9987, 0.0136], ["N", 0.1725, 0.1681, 0.0134], ["N", 0.3308, 0.4987, 0.0135], ["N", 0.4986, 0.832, 0.0122], ["N", 0.4994, 0.3348, 0.0135], ["N", 0.6639, 0.6652, 0.015], ["N", 0.8362, 0.9985, 0.0139], ["N", 0.6684, 0.1651, 0.0141], ["N", 0.832, 0.5001, 0.0133], ["N", 0.9996, 0.8331, 0.012], ["N", 0.9982, 0.3341, 0.0133], ["Ga", 0.1667, 0.6668, 0.055], ["Ga", 0.3338, 0.9998, 0.0543], ["Ga", 0.1679, 0.167, 0.0542], ["Ga", 0.3328, 0.4999, 0.0544], ["Ga", 0.4992, 0.8332, 0.0539], ["Ga", 0.4993, 0.3335, 0.0545], ["Ga", 0.6662, 0.6664, 0.0552], ["Ga", 0.8342, 0.9999, 0.0546], ["Ga", 0.667, 0.166, 0.0547], ["Ga", 0.8335, 0.5002, 0.0545], ["Ga", 0.0002, 0.8337, 0.0538], ["Ga", 0.9997, 0.3337, 0.0544], ["N", 0.0, 0.5, 0.068], ["N", 0.1667, 0.8333, 0.068], ["N", 0.0, 0.0, 0.068], ["N", 0.1667, 0.3333, 0.068], ["N", 0.3333, 0.6667, 0.068], ["N", 0.3333, 0.1667, 0.068], ["N", 0.5, 0.5, 0.068], ["N", 0.6667, 0.8333, 0.068], ["N", 0.5, 0.0, 0.068], ["N", 0.6667, 0.3333, 0.068], ["N", 0.8333, 0.6667, 0.068], ["N", 0.8333, 0.1667, 0.068], ["Ga", 0.0, 0.5, 0.1091], ["Ga", 0.1667, 0.8333, 0.1091], ["Ga", 0.0, 0.0, 0.1091], ["Ga", 0.1667, 0.3333, 0.1091], ["Ga", 0.3333, 0.6667, 0.1091], ["Ga", 0.3333, 0.1667, 0.1091], ["Ga", 0.5, 0.5, 0.1091], ["Ga", 0.6667, 0.8333, 0.1091], ["Ga", 0.5, 0.0, 0.1091], ["Ga", 0.6667, 0.3333, 0.1091], ["Ga", 0.8333, 0.6667, 0.1091], ["Ga", 0.8333, 0.1667, 0.1091], ["N", 0.1667, 0.6667, 0.1225], ["N", 0.3333, 1.0, 0.1225], ["N", 0.1667, 0.1667, 0.1225], ["N", 0.3333, 0.5, 0.1225], ["N", 0.5, 0.8333, 0.1225], ["N", 0.5, 0.3333, 0.1225], ["N", 0.6667, 0.6667, 0.1225], ["N", 0.8333, 1.0, 0.1225], ["N", 0.6667, 0.1667, 0.1225], ["N", 0.8333, 0.5, 0.1225], ["N", 0.0, 0.8333, 0.1225], ["N", 1.0, 0.3333, 0.1225], ["Ga", 0.1667, 0.6667, 0.1636], ["Ga", 0.3333, 1.0, 0.1636], ["Ga", 0.1667, 0.1667, 0.1636], ["Ga", 0.3333, 0.5, 0.1636], ["Ga", 0.5, 0.8333, 0.1636], ["Ga", 0.5, 0.3333, 0.1636], ["Ga", 0.6667, 0.6667, 0.1636], ["Ga", 0.8333, 1.0, 0.1636], ["Ga", 0.6667, 0.1667, 0.1636], ["Ga", 0.8333, 0.5, 0.1636], ["Ga", 0.0, 0.8333, 0.1636], ["Ga", 1.0, 0.3333, 0.1636], ["N", 0.0, 0.5, 0.177], ["N", 0.1667, 0.8333, 0.177], ["N", 0.0, 0.0, 0.177], ["N", 0.1667, 0.3333, 0.177], ["N", 0.3333, 0.6667, 0.177], ["N", 0.3333, 0.1667, 0.177], ["N", 0.5, 0.5, 0.177], ["N", 0.6667, 0.8333, 0.177], ["N", 0.5, 0.0, 0.177], ["N", 0.6667, 0.3333, 0.177], ["N", 0.8333, 0.6667, 0.177], ["N", 0.8333, 0.1667, 0.177], ["Ga", 0.0, 0.5, 0.2181], ["Ga", 0.1667, 0.8333, 0.2181], ["Ga", 0.0, 0.0, 0.2181], ["Ga", 0.1667, 0.3333, 0.2181], ["Ga", 0.3333, 0.6667, 0.2181], ["Ga", 0.3333, 0.1667, 0.2181], ["Ga", 0.5, 0.5, 0.2181], ["Ga", 0.6667, 0.8333, 0.2181], ["Ga", 0.5, 0.0, 0.2181], ["Ga", 0.6667, 0.3333, 0.2181], ["Ga", 0.8333, 0.6667, 0.2181], ["Ga", 0.8333, 0.1667, 0.2181], ["N", 0.1667, 0.6667, 0.2316], ["N", 0.3333, 1.0, 0.2316], ["N", 0.1667, 0.1667, 0.2316], ["N", 0.3333, 0.5, 0.2316], ["N", 0.5, 0.8333, 0.2316], ["N", 0.5, 0.3333, 0.2316], ["N", 0.6667, 0.6667, 0.2316], ["N", 0.8333, 1.0, 0.2316], ["N", 0.6667, 0.1667, 0.2316], ["N", 0.8333, 0.5, 0.2316], ["N", 0.0, 0.8333, 0.2316], ["N", 1.0, 0.3333, 0.2316], ["H", 0.3333, 1.0, 0.253], ["H", 0.1667, 0.1667, 0.253], ["H", 0.3333, 0.5, 0.253], ["H", 0.5, 0.8333, 0.253], ["H", 0.6667, 0.6667, 0.253], ["H", 0.6667, 0.1667, 0.253], ["H", 0.8333, 0.5, 0.253], ["H", 0.0, 0.8333, 0.253], ["H", 1.0, 0.3333, 0.253], ["O", 0.317, 0.1384, 0.8708], ["O", 0.8981, 0.134, 0.6897], ["O", 0.6549, 0.317, 0.963], ["O", 0.8507, 0.1381, 0.9622], ["Si", 0.5322, 0.4722, 0.7435], ["Mg", 0.6691, 0.9789, 0.9387], ["Mg", 0.6123, 0.3096, 0.8843], ["Si", 0.5365, 0.504, 0.6577], ["O", 0.1301, 0.9486, 0.904], ["O", 0.1262, 0.2616, 0.7147], ["O", 0.2292, 0.374, 0.7621], ["Si", 0.105, 0.7043, 0.8501], ["Si", 0.3412, 0.8516, 0.6386], ["O", 0.4038, 0.3781, 0.7219], ["O", 0.0582, 0.0081, 0.8533], ["O", 0.9026, 0.671, 0.6269], ["Si", 0.5185, 0.7357, 0.7585], ["Si", 0.6543, 0.7667, 0.8915], ["O", 0.4894, 0.3979, 0.875], ["O", 0.0031, 0.5438, 0.9622], ["O", 0.1837, 0.8162, 0.9624], ["O", 0.9456, 0.5704, 0.7481], ["O", 0.1836, 0.5445, 0.7306], ["O", 0.8271, 0.9142, 0.8243], ["O", 0.5516, 0.6622, 0.8672], ["Si", 0.5645, 0.5366, 0.8521], ["O", 0.6698, 0.8433, 0.6323], ["O", 0.7827, 0.3605, 0.8592], ["O", 0.4803, 0.3981, 0.7731], ["O", 0.4871, 0.8066, 0.7309], ["Mg", 0.313, 0.4403, 0.9353], ["O", 0.3671, 0.6463, 0.7737], ["O", 0.8318, 0.6887, 0.7724], ["O", 0.9848, 0.2377, 0.8107], ["O", 0.6169, 0.8735, 0.9057], ["O", 0.3371, 0.1334, 0.6805], ["O", 0.0348, 0.8423, 0.6708], ["O", 0.8107, 0.8535, 0.6788], ["O", 0.2936, 0.1537, 0.6268], ["Si", 0.649, 0.6643, 0.95], ["O", 0.1767, 0.8202, 0.6281], ["O", 0.6464, 0.1053, 0.8117], ["Mg", 0.759, 0.1288, 0.6642], ["O", 0.5581, 0.6282, 0.743], ["O", 0.8667, 0.7004, 0.7134], ["O", 0.5882, 0.1725, 0.6689], ["O", 0.2029, 0.2973, 0.8641], ["Si", 0.4327, 0.0619, 0.6828], ["O", 0.9946, 0.1661, 0.9167], ["O", 0.0182, 0.4311, 0.8892], ["O", 0.7736, 0.6361, 0.9627], ["O", 0.2785, 0.6337, 0.9625], ["O", 0.626, 0.3142, 0.6238], ["Si", 0.0, 0.4552, 0.6537], ["O", 0.8141, 0.8423, 0.8798], ["O", 0.7894, 0.4428, 0.9085], ["O", 0.0298, 0.6559, 0.8199], ["Si", 0.1612, 0.6695, 0.9499], ["O", 0.4626, 0.9873, 0.6236], ["O", 0.7122, 0.0627, 0.7305], ["O", 0.8315, 0.3653, 0.6582], ["O", 0.5826, 0.3135, 0.8107], ["O", 0.4978, 0.5337, 0.9618], ["Si", 0.6631, 0.2382, 0.7967], ["O", 0.6463, 0.2246, 0.7623], ["Si", 0.0858, 0.9895, 0.7497], ["O", 0.0735, 0.3914, 0.6733], ["Si", 0.4481, 0.3415, 0.8048], ["Mg", 0.9151, 0.0927, 0.7325], ["Mg", 0.0232, 0.2535, 0.8815], ["O", 0.3778, 0.3773, 0.6607], ["Mg", 0.7915, 0.0761, 0.8234], ["O", 0.301, 0.2766, 0.9154], ["O", 0.0388, 0.0479, 0.9612], ["O", 0.0167, 0.9717, 0.7161], ["Si", 0.8904, 0.9567, 0.8555], ["Si", 0.3208, 0.2823, 0.8813], ["O", 0.8448, 0.1599, 0.6283], ["Si", 0.0576, 0.2416, 0.6837], ["Si", 0.8892, 0.4651, 0.8823], ["O", 0.6711, 0.8141, 0.9625], ["O", 0.6389, 0.447, 0.6699], ["O", 0.816, 0.3259, 0.7143], ["Si", 0.2232, 0.5198, 0.761], ["O", 0.1191, 0.8754, 0.7599], ["O", 0.6758, 0.4789, 0.7352], ["O", 0.7189, 0.5735, 0.8467], ["Si", 0.9305, 0.8405, 0.6956], ["Mg", 0.8209, 0.5032, 0.8279], ["O", 0.4702, 0.4744, 0.8242], ["O", 0.1911, 0.8708, 0.8544], ["Si", 0.9625, 0.3374, 0.7896], ["Mg", 0.0017, 0.4909, 0.7192], ["Si", 0.2521, 0.2906, 0.7368], ["O", 0.5668, 0.5399, 0.625], ["O", 0.298, 0.2135, 0.8096], ["Mg", 0.8145, 0.4929, 0.9458], ["O", 0.8816, 0.0976, 0.8608], ["Mg", 0.2095, 0.0837, 0.9322], ["Mg", 0.1383, 0.2024, 0.8264], ["O", 0.2829, 0.5239, 0.9039], ["O", 0.1586, 0.667, 0.9164], ["Si", 0.6715, 0.3334, 0.6557], ["O", 0.208, 0.6466, 0.8616], ["O", 0.6506, 0.6589, 0.9169], ["O", 0.4807, 0.0295, 0.7124], ["O", 0.8351, 0.3673, 0.7998], ["Si", 0.1727, 0.9853, 0.8722], ["O", 0.1285, 0.1799, 0.6624], ["O", 0.9625, 0.0071, 0.7647], ["O", 0.043, 0.6113, 0.6659], ["Si", 0.7602, 0.2276, 0.7407], ["Si", 0.6603, 0.8104, 0.6656], ["Si", 0.5691, 0.9477, 0.7146], ["O", 0.559, 0.6455, 0.6729], ["Mg", 0.0371, 0.7036, 0.7799], ["Si", 0.0304, 0.7325, 0.6486], ["O", 0.0531, 0.4746, 0.6221], ["Si", 0.0043, 0.1695, 0.9491], ["O", 0.14, 0.3172, 0.9618], ["O", 0.6152, 0.9189, 0.6821], ["O", 0.347, 0.9021, 0.6703], ["Si", 0.1826, 0.5732, 0.8923], ["Si", 0.8272, 0.6118, 0.7432], ["O", 0.0993, 0.4883, 0.7842], ["O", 0.6447, 0.8453, 0.7763], ["Mg", 0.8111, 0.8444, 0.7863], ["O", 0.9711, 0.6258, 0.8716], ["O", 0.2269, 0.1412, 0.7464], ["O", 0.9009, 0.2519, 0.7591], ["O", 0.3743, 0.1509, 0.9614], ["O", 0.3395, 0.7112, 0.6294], ["O", 0.5331, 0.1783, 0.9153], ["Si", 0.2861, 0.2094, 0.6575], ["O", 0.5422, 0.0391, 0.9608], ["Si", 0.5247, 0.1721, 0.9479]]}, "definitions": "The barrier for holes is the channel's valence edge less the insulator's, and that for electrons is the insulator's conduction edge less the channel's. By our own rule, the glass's valence edge passes over one filled level for every 20 anions, which in oxides usually puts it 0.2 to 0.7 eV under the highest, and with nitrogen can put it further. Its conduction edge passes over up to as many empty levels that are spread over fewer than ten atoms.", "run_times": ["r²SCAN and HSE06 on the channel's crystal (4 atoms): 11 s on 16 vCPUs (Intel Xeon).", "melt, quench and vibrations of the glass with PET-MAD, 6 runs (119 atoms): 2,478 to 2,575 s each on 4 vCPUs (AMD EPYC).", "r²SCAN relaxation of the glass in the DFT code, 6 runs (119 atoms): 84 to 289 s each on 16 vCPUs (AMD EPYC).", "levels of the glass in the DFT code, once with HSE06 and twice with dielectric-dependent PBE0, 6 runs (119 atoms): 257 to 471 s each on 16 vCPUs (AMD EPYC, Intel Xeon).", "melt and quench of the insulator on the channel with PET-MAD, 10 runs (304 atoms): 686 to 1,648 s each on 16 vCPUs (AMD EPYC, Intel Xeon).", "r²SCAN relaxation of the stack in the DFT code, 10 runs (394 atoms): 387 to 840 s each on 16 vCPUs (Intel Xeon)."]}